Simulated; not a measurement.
{"formula": "EuAcMg2", "space_group": "P4/mmm", "property": "Mössbauer parameters", "of": {"nucleus": "151Eu"}, "method": {"name": "r²SCAN", "program": "dft", "known_error": "In our tests its isomer shifts missed 26 measured ones by 1.3 mm/s on average, of a range of 14."}, "notes": ["The parameters are for atoms at rest. Velocities are for the γ ray of 21.54 keV. The coupling is eQVzz, for the ground level's tabulated quadrupole moment Q of +903 mb (Stone, IAEA, INDC(NDS)-0833, 2021).", "The isomer shift is against EuF₃, from the density at the nucleus by a straight line that is fitted to the measured shifts of 26 sites. It spreads the shifts of Eu(II) about half as widely again as they are measured. For Eu(III) it has held only in oxides and a fluoride. Beside Cl and Br, r²SCAN left that ion partly divalent, and its shift 4 mm/s too low. We haven't compared this nucleus's calculated couplings with measured ones.", "Spin–orbit coupling is left out, which can move the gradients at and beside Eu. In our tests it moved some heavy elements' by next to nothing, and Bi's in Bi₂Se₃ by over half.", "The gradients are those of the magnetic state, whose order, uneven filling of the orbitals or slight distortion can give a site a gradient or an asymmetry that the structure's symmetry forbids.", "In a metal, Eu that is really trivalent or of intermediate valence can come out too nearly divalent, with a shift that is several mm/s too low.", "The remaining notes are on the crystal's structure and ground state.", "r²SCAN puts Eu's filled 4f levels too high, which narrows the gap of a compound of divalent Eu or closes it, and its volume can be 5% too small.", "r²SCAN can choose the wrong magnetic order in a metal."], "values": {"sites": {"Eu": {"isomer_shift_mm_per_s": -7.3, "quadrupole_coupling_mm_per_s": 0.77, "Vzz_1e21_V_per_m2": 0.61, "asymmetry": 0, "Vzz_axis": "along c"}}}, "structure": {"cell": {"a": 5.765, "c": 4.118}, "sites": [["Eu", "1a", 0, 0, 0], ["Ac", "1c", 0.5, 0.5, 0], ["Mg", "2e", 0, 0.5, 0.5]], "relaxed_in": "r²SCAN", "starting_structure": "a calculated one from the Alexandria database"}, "ground_state": {"method": "r²SCAN", "program": "dft", "energy_above_hull_meV_per_atom": 15, "magnetic_order": "antiferromagnetic"}, "notes_on_the_results": {"notes": ["No hyperfine field is given, since in our tests at Eu and Gd its contact part was 3 to 8 times the whole measured field."]}, "run_times": {"this_property": ["r²SCAN single point with electric field gradients, 2 runs (8 atoms, spin-polarised): 23 s (9×9×9 k-mesh) and 47 s (1,372 k-points) on 16 vCPUs (Intel Xeon)."]}}